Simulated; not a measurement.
{"formula": "NpOCl2", "space_group": "Immm", "property": "refractive index and optical absorption", "method": {"name": "r²SCAN+rVV10 by independent particles, moved to HSE06's gap, without excitons, local fields, phonons or spin–orbit coupling", "program": "dft", "known_error": "We have no test on magnets, and in our tests on 54 other crystals with direct gaps over 1.2 eV, it missed the refractive index measured below the gap by 3% on average."}, "notes": ["Spin–orbit coupling, which is left out, splits a partly filled f shell, and may change the gap and this spectrum markedly.", "The onsets share the error of HSE06's gap. We have no test on such magnets, and in our tests on four magnetic dioxides of actinides HSE06 missed the measured gap by 0.3 eV on average.", "The remaining notes are on the crystal's structure and ground state.", "A partly filled 5f shell has several states in r²SCAN, and a calculation can end in one that is up to 0.1 eV per atom above the lowest, with another gap and another ranking of the magnetic orders. An order of the 5f electrons can distort a crystal far more here than it really does: in our tests it strained a cubic one by 3.5%.", "The ground state's moments on neptunium are the spins alone, without the orbital moments that spin–orbit coupling brings. The real moments on neptunium, and their order, may be quite different, or they may vanish.", "r²SCAN puts the filled 5f levels of neptunium too high and the empty ones too low, so the real gap may be much wider than r²SCAN's, as it was by 1.5 to 2 eV in our tests of three dioxides.", "With spin–orbit coupling a gap in r²SCAN+rVV10 is usually too narrow, so it needn't be nearer the real one than the gap without.", "r²SCAN+rVV10 can choose the wrong magnetic order, or give one to a crystal that really has none."], "caution": "Some of these results are doubtful; see the notes after them.", "structure": {"cell": {"a": 4.12, "b": 4.237, "c": 10.906}, "sites": [["Np", "2a", 0, 0, 0], ["O", "2b", 0, 0.5, 0.5], ["Cl", "4j", 0.5, 0, 0.3408]], "relaxed_in": "r²SCAN+rVV10", "starting_structure": "a calculated one from the Open Quantum Materials Database"}, "values": {"refractive_index_at_long_wavelengths": 1.9, "electronic_permittivity": 3.61, "refractive_index_at_589_nm": 1.94, "refractive_index_at_589_nm_by_polarisation": {"along a": 2.03, "along b": 1.96, "along c": 1.83}, "birefringence_at_long_wavelengths": 0.183, "birefringence_at_589_nm": 0.199, "abbe_number": 30, "onset_of_direct_absorption_at_1_per_μm_eV": 3.66, "onset_above_band_gap_eV": 0.19, "onset_of_direct_absorption_at_10_per_μm_eV": 3.82, "direct_absorption_at_589_nm_per_μm": 0, "efficiency_of_an_ideal_solar_cell_0.5_μm_thick_by_direct_absorption_percent": 0.6}, "ground_state": {"method": "r²SCAN+rVV10", "program": "dft", "energy_above_hull_meV_per_atom": 70, "magnetic_order": "antiferromagnetic", "kind_of_order_is_decided_in_this_method": false}, "notes_on_the_results": {"notes": ["Every transition is moved up by 2.08 eV, which makes the least direct gap 3.60 eV, as in HSE06. The band gap in HSE06 is 3.48 eV, and without phonons nothing is absorbed between the two.", "The transition across r²SCAN+rVV10's least direct gap is forbidden or nearly so: its Kane energy 2|p|²/m is under 0.01 eV. No transition at that point up to 3.0 eV higher has a mean Kane energy of 1 eV.", "Some polarisation reaches 1 per μm at 3.61 eV, and each has done so by 4.59 eV. But they don't all reach it at once until 4.85 eV. By axis, it is first reached at 4.59 eV along a, 3.76 eV along b and 3.61 eV along c.", "Up to 11 eV, the mean ε₂, smoothed by 0.1 eV, has peaks of 0.82 at 3.9 eV, 1.1 at 4.9 eV, 1.8 at 5.6 eV and 3.9 at 8.8 eV.", "The shift exceeds the gap that it corrects, so the strength of the absorption near the edge is uncertain. Where that absorption is strong, the index is uncertain too, even at long wavelengths. In a magnet one shift for all transitions is crude, and those within an ion's own shell, which colour many such crystals, are missing. Local fields would lower the index and the absorption most for light polarised perpendicular to its layers. In our tests on four layered semiconductors, that index less the one within the layers was 0.2 to 0.6 too high, so a large birefringence may be half the real one, and a small one many times too small or of the wrong sign. With Np, spin–orbit coupling could lower the edge by anything from almost nothing to about 1.2 eV, and no value from this spectrum is corrected for that. If p, d or f levels of Np form a band edge, spin–orbit coupling mixes them, which can brighten a weak or forbidden transition, though not one that parity forbids, and can shrink the spread between polarisations. r²SCAN+rVV10 misplaces the f levels of Np, so the transitions from or to them are unreliable.", "The remaining notes are on the crystal's structure and ground state.", "The crystal's relaxation began in space group C2/m with 4 atoms in the primitive cell, and ended within 0.03 Å of the higher symmetry of space group Immm.", "The crystal lies 70 meV per atom above another structure of this formula, one built by analogy with a form of PaOCl₂, in space group Pbam.", "Its orders lie further apart than couplings of spins could put them, mostly by their fillings of the 5f orbitals, so the order is in doubt."]}, "run_times": {"this_property": ["HSE06 single point with band energies, 2 runs (8 atoms, 48 k-points, bands at 3 k-points, spin-polarised): 2.8 to 18 min each on 16 vCPUs (AMD EPYC).", "PBEsol+U single point, 3 runs (8 atoms, 18 k-points, spin-polarised): 7 s to 2.0 min each on 4 vCPUs (AMD EPYC), summing to 2.2 min.", "PBEsol+U search for the lowest filling of the orbitals (8 atoms, 18 k-points, spin-polarised, light settings): 80 s on 4 vCPUs (AMD EPYC).", "r²SCAN+rVV10 single point with independent-particle optics, 2 runs (8 atoms, 216 k-points, spin-polarised): 76 s (1 k-point for the optics, 39 empty bands) and 6.1 min (60 empty bands, k·p interpolation between the k-points) on 16 vCPUs (AMD EPYC).", "Together these used 7.8 vCPU-hours."]}}